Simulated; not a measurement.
{"stack_from_the_bottom_up": "Rh2Si-terminated RhSi(101) | 7 atomic planes of N-terminated TiN(111) | Rh2Si-terminated RhSi(101)", "subject": "The electrical resistance and the adhesion of a thin crystalline layer between two conductors, as at the floor of a via in a chip's wiring.", "series": ["Conductors on both sides of 7 atomic planes of N-terminated TiN(111) (what changes is the conductor, and with it the match of the lattices)", "Liners between two crystals of Rh2Si-terminated RhSi(101) (what changes is the liner, which is one sheet, a film of about 1 nm, or a few such films)"], "method": {"structure": "Plane-wave PAW r²SCAN in our DFT code, at 0 K, with a smooth cutoff centred on 510 eV and no spin–orbit coupling. The slab has 310 atoms and 106 Å², with vacuum beyond it and a dipole correction. Its crystals share one plane lattice, at which each bulk was relaxed along the normal. Each lead's outer planes keep that bulk's spacing, and the upper ones move as one block. The rest was relaxed with 8 k-points in the plane and 0.2 eV of Gaussian smearing, without spin.", "search": "The learned potentials PET-MAD-XS and PET-MAD proposed forms, in 1,440 relaxations and short anneals. Those varied each crystal's translation and twin, and the number of each lead's atoms at its face (by whole formula units), which come from or go to its bulk. The first, independent searches ended 0.00 and 0.03 J/m² over PET-MAD's lowest, and others went on from their forms, so a lower one may well exist. r²SCAN relaxed 8 forms, and a further search followed. It held a compound lead's face at a fixed, higher count of atoms, in 6 separate runs on the same potentials, with 645 relaxations and anneals in all. Added atoms could reach further out by their own volume, but forms whose first layers mixed were set aside. Searches like the first, with that room, went on from its lowest forms for 1,080 more. r²SCAN relaxed 34 new forms, and the lowest of all that kept both leads' crystals whole is given. The faces, their terminations and orientation, and the repeat were chosen, and not searched. The interfaces were kept sharp, so mixing and reaction weren't tried.", "resistance": "Landauer transmission at zero bias between two semi-infinite perfect crystals, from plane-wave PAW DFT in our DFT code, in r²SCAN, PBEsol and LAK (the meta-GGA of Lebeda, Aschebrock and Kümmel), all on one structure. The junction's potential comes from a slab of 454 atoms, with about 15 Å or more of each crystal, k-points that span 38 Å or more, a Gaussian smearing of 0.1 eV and no search for lower electronic states. Each crystal's potential comes from a bulk run of its own. The plane waves fade out smoothly around 510 eV in r²SCAN, 480 eV in PBEsol and 570 eV in LAK. The conductance per area, G, is averaged over the electrons' energies at 300 K, with the atoms at rest, and is summed over 52 inequivalent k-points in r²SCAN, on a fixed mesh of 10×10. With G₁ and G₂ the perfect crystals' ballistic conductances, the specific resistance is 1/G − (1/G₁ + 1/G₂)/2, a formula that takes the arriving electrons' directions to be randomised. 1 fΩ m² is 10⁻¹⁵ Ω m².", "adhesion": "The work of adhesion parts two materials. A bare lead is left with a perfect, pure face, for which any atoms come from or go to its bulk, and a film stays on its other side. Each half keeps the stack's plane lattice, and was shaken and relaxed by r²SCAN, with no search for reconstructions. The energies are single points with 18 k-points and 0.15 eV of smearing, extrapolated to none, each with a search for lower electronic states, which tries other magnetic orders in r²SCAN only. PBEsol and RPBE use r²SCAN's structures, scaled evenly to their own mean volume of the two leads."}, "checks_and_errors": {"resistance": "This method missed its lab check. On sharp joins of 27 pairs of elemental metals, the main method differed from the resistances measured in cold, mostly sputtered multilayers by a factor of 1.8 on average, with 16 too high, and several off by over threefold. A magnet counted by a quarter of the sum of its two spins' resistances. Without the 4 pairs that mix most in those samples the mean factor was 1.6. Where two pairs' measurements differ by over 75%, it ordered them rightly 83% of the time. Through a layer of h-BN it was many orders of magnitude under the one measurement, whose transferred sheet may not have been in clean contact. We found no usable measurement for a conducting liner, a residue or a compound's join. As a second code, SIESTA with TBtrans repeated 88 of our smaller junctions in PBEsol, on the same structures and by the same formula. Of those, 53 had a liner or residue, and 81 were drawn at random. It gave no result on 2 more. It hadn't finished 2 more. Our DFT code's whole resistance differed from SIESTA's by a median 1.9%, and by at most 17%.", "adhesion": "Works of adhesion missed our lab check, on 12 similar pairs, nearly all with Cu. Clean cells at 0 K differed from the measurements, most of which were made hot, by 99% of their size on average (10 too high).", "our_tests_of_these_stacks": "In 12 stacks, longer leads with refined k-points moved the resistance by under 4%, but by 9% through graphene. In eight, denser k-points moved the work by under 1%. Relaxing 4 Å more of each lead moved the work by up to 3%, and the resistance by up to 4% in six joins and by 5, 9 and 21% through three crystalline films. In 11 such stacks drawn at random, a search of twice the effort from another seed found a form over 0.01 J/m² lower once, by 0.08 J/m². The match matters more: Mo(001) | TiN(001) | Mo(001) had about three times the resistance and twice the adhesion with Mo[100] along TiN[110], atom for atom, as with their cube axes aligned, at 8:9 cells. ", "limits": "The film has no vacancies or grain boundaries, and its atoms are at rest, so it lacks a real film's own resistivity, and its resistance needn't rise with its thickness. A real liner is often amorphous, off its formula or oxidised. A small repeat has no widely spaced misfit dislocations, and fixes the crystals' orientation and strain."}, "layers_in_r²SCAN": {"lower RhSi": {"crystal": "MnP type", "axes_of_its_indices_A": [5.5, 3.1, 6.4], "surface_cells": 4, "principal_strains_in_the_plane_percent": [2.0, -0.7], "strain_along_the_normal_percent": -0.5}, "TiN": {"crystal": "rock salt", "surface_cells": 14, "principal_strains_in_the_plane_percent": [1.4, -3.8], "height_from_its_lowest_atom_to_its_highest_A": 7.59, "mean_and_largest_distance_of_an_atom_from_its_crystal's_site_A": [0.12, 0.39], "least_angle_between_its_closest_rows_of_metal_or_Si_atoms_and_those_of_the_crystal_below_deg": 8}, "upper RhSi": {"crystal": "MnP type", "axes_of_its_indices_A": [5.5, 3.1, 6.4], "surface_cells": 4, "principal_strains_in_the_plane_percent": [2.0, -0.7], "strain_along_the_normal_percent": -0.5, "least_angle_between_its_closest_rows_of_metal_or_Si_atoms_and_those_of_the_crystal_below_deg": 8, "orientation": "the lower lead's, turned by 180° about the normal"}, "atoms_added_to_the_lower_and_the_upper_lead's_perfect_face": [10, 10]}, "resistance": {"by_method": {"r²SCAN": {"specific_resistance_fOhm_m2": 16.4, "conductance_per_fOhm_m2": 0.04711, "perfect_crystal's_ballistic_conductance_per_fOhm_m2": 0.208, "percent_of_channels_reflected": 77.4, "change_in_the_resistance_on_every_other_k_point_percent": 0.3}, "PBEsol": {"specific_resistance_fOhm_m2": 15.4, "conductance_per_fOhm_m2": 0.04965, "perfect_crystal's_ballistic_conductance_per_fOhm_m2": 0.211, "percent_of_channels_reflected": 76.5, "change_in_the_resistance_on_every_other_k_point_percent": 2.7}, "LAK": {"specific_resistance_fOhm_m2": 17.2, "conductance_per_fOhm_m2": 0.04519, "perfect_crystal's_ballistic_conductance_per_fOhm_m2": 0.203, "percent_of_channels_reflected": 77.7, "change_in_the_resistance_on_every_other_k_point_percent": -3.5}}, "range_across_methods_as_percent_of_their_mean": 10.9, "what_it_adds_to_a_via_of_10_by_10_nm_in_r²SCAN_ohm": 164}, "adhesion": {"lower RhSi | TiN": {"work_of_adhesion_J_m2": {"r²SCAN": 2.34, "PBEsol": 2.71, "RPBE": 1.64}, "work_functions_of_the_parted_faces_in_r²SCAN_eV": {"lower half": 4.44, "upper half": 7.02}}, "TiN | upper RhSi": {"work_of_adhesion_J_m2": {"r²SCAN": 2.33, "PBEsol": 2.73, "RPBE": 1.63}, "work_functions_of_the_parted_faces_in_r²SCAN_eV": {"lower half": 7.03, "upper half": 4.44}}}, "other_low_forms": [{"upper_lead's_orientation": "turned by 180° about the normal from the given form's", "r²SCAN_energy_over_the_given_form_J_m2": 0.008, "r²SCAN_specific_resistance_fOhm_m2": 14.4, "doubts": ["Some of these results are doubtful; see the notes after them."], "notes_on_the_results": {"doubts": ["In r²SCAN: a crystal's potential in the slab strays from its bulk's by over 0.15 eV somewhere, so the slab may be too short."]}}], "with_copper_for_comparison": {"Cu(111) | 7 atomic planes of N-terminated TiN(111) | Cu(111)": {"specific_resistance_fOhm_m2": {"r²SCAN": 2.62, "PBEsol": 2.2, "LAK": 2.89}, "work_of_adhesion_J_m2": {"r²SCAN": 1.85, "PBEsol": 2.19, "RPBE": 0.94}}}, "bonds_and_charges_in_r²SCAN": {"lower RhSi | TiN": {"spacing_of_the_two_first_layers_A": 0.93, "their_ranges_of_heights_A": [0.12, 0.23], "pairs_of_the_two_materials": {"Si-N": {"shortest_A": 1.72, "within_2.18_A": {"per_nm2": 13.2, "mean_A": 1.79}}, "Si-Ti": {"shortest_A": 2.42, "within_3.07_A": {"per_nm2": 7.6, "mean_A": 2.75}}, "Rh-N": {"shortest_A": 2.12, "within_2.56_A": {"per_nm2": 0.9, "mean_A": 2.12}}, "Rh-Ti": {"shortest_A": 3.46}}, "atoms_at_the_interface": {"lower RhSi": {"Si": {"atoms": 3, "mean_bader_charge_e": 2.42}}, "TiN": {"N": {"atoms": 14, "mean_bader_charge_e": -1.83}}}}, "TiN | upper RhSi": {"spacing_of_the_two_first_layers_A": 1.09, "their_ranges_of_heights_A": [0.42, 0.32], "pairs_of_the_two_materials": {"N-Si": {"shortest_A": 1.71, "within_2.18_A": {"per_nm2": 12.3, "mean_A": 1.77}}, "N-Rh": {"shortest_A": 2.14, "within_2.56_A": {"per_nm2": 1.9, "mean_A": 2.16}}, "Ti-Si": {"shortest_A": 2.66, "within_3.07_A": {"per_nm2": 7.6, "mean_A": 2.83}}, "Ti-Rh": {"shortest_A": 3.31, "within_3.44_A": {"per_nm2": 0.9, "mean_A": 3.31}}}, "atoms_at_the_interface": {"TiN": {"N": {"atoms": 14, "mean_bader_charge_e": -1.82}}, "upper RhSi": {"Si": {"atoms": 3, "mean_bader_charge_e": 2.29}}}}, "the leads' deeper relaxed planes": {"lower RhSi": {"Si": {"atoms": 16, "mean_bader_charge_e": 0.86}, "Rh": {"atoms": 16, "mean_bader_charge_e": -0.77}}, "upper RhSi": {"Si": {"atoms": 16, "mean_bader_charge_e": 0.84}, "Rh": {"atoms": 16, "mean_bader_charge_e": -0.78}}}, "net_bader_charge_e_per_nm2": {"lower RhSi": 10.2, "TiN": -20.1, "upper RhSi": 9.9}}, "notes": ["The given form has 10 atoms added to each lead's perfect face. That takes diffusion, so a real interface needn't reach it. ", "The lower RhSi is Rh2Si-terminated as cut and when bare, but here its first layer is 3 Si.", "The upper RhSi is Rh2Si-terminated as cut and when bare, but here its first layer is 3 Si.", "In r²SCAN, PBEsol and LAK: a crystal's potential in the slab strays from its bulk's by over 0.15 eV somewhere, so the slab may be too short.", "The first layer of a lead with added atoms, whose spacing is given, ends at the widest gap in height that begins within 1 Å of its outermost atom."], "structure": {"about": "The relaxed slab. Its first 48 atoms and its next 48 are perfect crystal, which the lower and the upper lead continue.", "cell_A": [[10.4354, 0.0, 0.0], [2.9804, 10.1425, 0.0], [0.0, 0.0, 46.0]], "atoms_A": [["Si", 5.584, 2.459, 11.397], ["Si", 12.291, 7.53, 11.397], ["Si", 10.428, 10.066, 11.397], ["Si", 3.72, 4.994, 11.397], ["Si", 2.672, 0.27, 10.906], ["Si", 9.38, 5.341, 10.906], ["Si", 7.516, 7.877, 10.906], ["Si", 11.243, 2.806, 10.906], ["Rh", 5.058, 0.086, 10.686], ["Rh", 11.766, 5.157, 10.686], ["Rh", 9.902, 7.693, 10.686], ["Rh", 3.194, 2.621, 10.686], ["Rh", 3.734, 8.952, 10.664], ["Rh", 7.462, 3.881, 10.664], ["Rh", 5.598, 6.416, 10.664], ["Rh", 9.326, 1.345, 10.664], ["Rh", 6.225, 8.859, 9.0], ["Rh", 9.952, 3.788, 9.0], ["Rh", 8.089, 6.324, 9.0], ["Rh", 1.381, 1.252, 9.0], ["Rh", 12.357, 7.583, 8.977], ["Rh", 5.649, 2.512, 8.977], ["Rh", 3.785, 5.047, 8.977], ["Rh", 10.493, 10.119, 8.977], ["Si", 4.307, 7.399, 8.757], ["Si", 8.035, 2.328, 8.757], ["Si", 6.171, 4.863, 8.757], ["Si", 12.879, 9.934, 8.757], ["Si", 11.831, 5.21, 8.266], ["Si", 5.123, 0.139, 8.266], ["Si", 3.259, 2.674, 8.266], ["Si", 9.967, 7.746, 8.266], ["Si", 2.685, 0.259, 7.233], ["Si", 9.393, 5.33, 7.233], ["Si", 7.529, 7.866, 7.233], ["Si", 0.821, 2.794, 7.233], ["Si", 2.753, 8.212, 6.742], ["Si", 6.481, 3.141, 6.742], ["Si", 4.617, 5.677, 6.742], ["Si", 8.345, 0.606, 6.742], ["Rh", 5.139, 8.028, 6.523], ["Rh", 8.867, 2.957, 6.523], ["Rh", 7.003, 5.493, 6.523], ["Rh", 0.295, 0.422, 6.523], ["Rh", 11.271, 6.752, 6.5], ["Rh", 4.563, 1.681, 6.5], ["Rh", 2.699, 4.216, 6.5], ["Rh", 9.407, 9.288, 6.5], ["Si", 8.443, 6.731, 36.84], ["Si", 1.736, 1.66, 36.84], ["Si", 6.58, 9.267, 36.84], ["Si", 10.307, 4.195, 36.84], ["Si", 5.532, 4.542, 37.331], ["Si", 12.24, 9.613, 37.331], ["Si", 3.668, 7.078, 37.331], ["Si", 7.395, 2.007, 37.331], ["Rh", 7.918, 4.358, 37.551], ["Rh", 4.19, 9.429, 37.551], ["Rh", 6.054, 6.894, 37.551], ["Rh", 9.781, 1.823, 37.551], ["Rh", 3.614, 3.082, 37.574], ["Rh", 10.322, 8.153, 37.574], ["Rh", 1.75, 5.617, 37.574], ["Rh", 5.478, 0.546, 37.574], ["Rh", 6.104, 2.989, 39.238], ["Rh", 2.377, 8.06, 39.238], ["Rh", 4.241, 5.525, 39.238], ["Rh", 7.968, 0.454, 39.238], ["Rh", 1.801, 1.713, 39.26], ["Rh", 8.509, 6.784, 39.26], ["Rh", 10.372, 4.248, 39.26], ["Rh", 6.645, 9.32, 39.26], ["Si", 4.187, 1.529, 39.48], ["Si", 10.894, 6.6, 39.48], ["Si", 2.323, 4.064, 39.48], ["Si", 9.031, 9.136, 39.48], ["Si", 4.255, 9.482, 39.971], ["Si", 7.983, 4.411, 39.971], ["Si", 9.846, 1.875, 39.971], ["Si", 6.119, 6.947, 39.971], ["Si", 5.545, 4.531, 41.004], ["Si", 12.253, 9.602, 41.004], ["Si", 3.681, 7.067, 41.004], ["Si", 7.408, 1.995, 41.004], ["Si", 2.633, 2.342, 41.495], ["Si", 9.341, 7.414, 41.495], ["Si", 11.204, 4.878, 41.495], ["Si", 7.477, 9.949, 41.495], ["Rh", 5.019, 2.158, 41.715], ["Rh", 11.727, 7.23, 41.715], ["Rh", 3.155, 4.694, 41.715], ["Rh", 9.863, 9.765, 41.715], ["Rh", 0.715, 0.882, 41.737], ["Rh", 7.423, 5.953, 41.737], ["Rh", 9.287, 3.417, 41.737], ["Rh", 5.559, 8.489, 41.737], ["N", 8.798, 6.243, 20.61], ["N", 6.449, 7.685, 20.45], ["N", 3.998, 8.976, 20.564], ["N", 8.667, 0.249, 20.559], ["N", 6.188, 1.749, 20.406], ["N", 3.689, 3.362, 20.504], ["N", 11.467, 4.719, 20.503], ["N", 11.583, 7.567, 20.636], ["N", 8.927, 8.892, 20.618], ["N", 3.366, 0.195, 20.476], ["N", 0.845, 1.73, 20.507], ["N", 8.783, 3.264, 20.482], ["N", 6.073, 4.675, 20.61], ["N", 3.792, 6.02, 20.636], ["Ti", 9.678, 4.734, 21.632], ["Ti", 7.106, 6.048, 21.684], ["Ti", 4.658, 7.477, 21.697], ["Ti", 12.656, 8.948, 21.553], ["Ti", 6.911, 0.228, 21.618], ["Ti", 4.31, 1.705, 21.3], ["Ti", 1.863, 3.215, 21.541], ["Ti", 2.063, 6.107, 21.554], ["Ti", 9.981, 7.552, 21.689], ["Ti", 7.298, 9.012, 21.842], ["Ti", 1.727, 0.339, 21.741], ["Ti", 9.58, 1.748, 21.595], ["Ti", 7.02, 3.225, 21.556], ["Ti", 4.497, 4.626, 22.017], ["N", 10.649, 6.091, 22.93], ["N", 8.067, 7.547, 23.013], ["N", 5.548, 8.974, 22.977], ["N", 10.415, 0.279, 22.865], ["N", 7.872, 1.745, 22.842], ["N", 5.344, 3.157, 22.94], ["N", 2.714, 4.653, 22.942], ["N", 2.907, 7.537, 22.914], ["N", 10.751, 8.994, 22.911], ["N", 5.219, 0.335, 22.867], ["N", 2.704, 1.769, 22.824], ["N", 10.541, 3.217, 22.833], ["N", 7.96, 4.652, 22.878], ["N", 5.452, 6.114, 23.02], ["Ti", 11.495, 4.655, 24.1], ["Ti", 8.874, 6.095, 24.189], ["Ti", 6.32, 7.53, 24.247], ["Ti", 3.838, 8.993, 24.152], ["Ti", 8.725, 0.261, 24.082], ["Ti", 6.131, 1.733, 24.068], ["Ti", 3.552, 3.13, 24.128], ["Ti", 3.696, 6.108, 24.241], ["Ti", 11.542, 7.546, 24.162], ["Ti", 9.016, 8.976, 24.212], ["Ti", 3.512, 0.323, 24.129], ["Ti", 0.915, 1.736, 24.071], ["Ti", 8.802, 3.212, 24.052], ["Ti", 6.321, 4.678, 24.213], ["N", 1.957, 6.079, 25.408], ["N", 9.883, 7.549, 25.42], ["N", 7.278, 9.007, 25.401], ["N", 1.755, 0.298, 25.351], ["N", 9.615, 1.733, 25.261], ["N", 7.084, 3.21, 25.333], ["N", 4.508, 4.653, 25.4], ["N", 4.653, 7.52, 25.483], ["N", 12.493, 8.979, 25.381], ["N", 6.945, 0.27, 25.359], ["N", 4.399, 1.733, 25.373], ["N", 1.861, 3.18, 25.338], ["N", 9.724, 4.63, 25.35], ["N", 7.171, 6.059, 25.503], ["Ti", 2.765, 4.601, 26.711], ["Ti", 10.701, 6.108, 26.634], ["Ti", 8.177, 7.476, 26.579], ["Ti", 5.528, 8.979, 26.635], ["Ti", 10.424, 0.307, 26.559], ["Ti", 7.82, 1.74, 26.43], ["Ti", 5.234, 3.208, 26.55], ["Ti", 5.563, 6.129, 26.905], ["Ti", 2.918, 7.552, 26.621], ["Ti", 10.688, 9.041, 26.772], ["Ti", 5.26, 0.39, 26.656], ["Ti", 2.628, 1.745, 26.667], ["Ti", 10.537, 3.148, 26.495], ["Ti", 8.008, 4.571, 26.793], ["N", 3.703, 6.064, 27.752], ["N", 11.626, 7.559, 27.793], ["N", 8.92, 8.984, 27.749], ["N", 3.561, 0.24, 27.997], ["N", 0.911, 1.704, 27.58], ["N", 8.848, 3.038, 27.666], ["N", 6.305, 4.429, 27.893], ["N", 6.509, 7.637, 27.836], ["N", 3.833, 9.017, 27.729], ["N", 8.724, 0.384, 27.664], ["N", 6.156, 1.811, 27.67], ["N", 3.578, 3.162, 27.679], ["N", 11.418, 4.551, 27.646], ["N", 9.036, 6.035, 27.819], ["Rh", 7.519, 9.316, 30.913], ["Rh", 3.554, 7.547, 30.846], ["Rh", 3.121, 3.452, 29.795], ["Rh", 7.77, 1.997, 30.693], ["Rh", 9.648, 4.015, 30.881], ["Si", 3.294, 0.908, 29.728], ["Si", 11.778, 7.668, 29.513], ["Si", 11.416, 4.042, 29.292], ["Si", 7.422, 8.887, 28.699], ["Si", 9.933, 1.715, 31.692], ["Si", 5.825, 7.508, 31.38], ["Si", 7.305, 4.113, 31.539], ["Si", 4.53, 3.786, 32.604], ["Si", 11.523, 8.783, 32.768], ["Si", 2.826, 6.349, 32.772], ["Si", 6.443, 1.459, 32.762], ["Si", 1.734, 1.634, 33.273], ["Si", 8.559, 6.84, 33.246], ["Si", 10.364, 4.319, 33.119], ["Si", 6.566, 9.248, 33.253], ["Rh", 4.052, 1.452, 33.425], ["Rh", 10.972, 6.59, 33.49], ["Rh", 2.287, 4.017, 33.357], ["Rh", 9.015, 9.268, 33.353], ["Rh", 10.214, 0.291, 33.496], ["Rh", 6.501, 5.333, 33.439], ["Rh", 8.416, 2.842, 33.329], ["Rh", 4.734, 7.72, 33.506], ["Rh", 2.27, 0.085, 35.111], ["Rh", 9.031, 5.196, 35.064], ["Rh", 10.832, 2.712, 35.063], ["Rh", 7.193, 7.721, 35.076], ["Rh", 11.371, 9.03, 35.118], ["Rh", 4.694, 3.879, 35.086], ["Rh", 6.561, 1.446, 35.107], ["Rh", 2.887, 6.365, 35.142], ["Si", 3.333, 8.751, 35.312], ["Si", 7.09, 3.8, 35.269], ["Si", 8.94, 1.232, 35.305], ["Si", 5.264, 6.24, 35.323], ["Si", 10.905, 6.622, 35.835], ["Si", 4.157, 1.537, 35.807], ["Si", 9.023, 9.164, 35.796], ["Si", 2.306, 4.053, 35.785], ["Si", 3.484, 5.741, 29.425], ["Si", 3.749, 9.386, 29.4], ["Si", 9.399, 6.033, 29.513], ["Si", 6.23, 2.987, 29.019], ["Rh", 4.895, 9.951, 31.475], ["Rh", 10.018, 7.795, 31.048], ["Rh", 12.245, 9.709, 30.738], ["Rh", 5.241, 5.039, 30.837], ["Rh", 7.791, 6.339, 31.132], ["Si", 9.015, 1.691, 28.806], ["Rh", 0.771, 1.649, 29.713], ["Rh", 11.873, 5.706, 30.815], ["Si", 9.718, 10.063, 30.859], ["Rh", 5.089, 2.055, 30.845], ["Rh", 4.608, 5.169, 17.371], ["Rh", 11.113, 3.281, 17.419], ["Rh", 3.127, 9.541, 17.761], ["Rh", 8.023, 7.756, 17.423], ["Rh", 9.746, 9.894, 17.33], ["Si", 3.317, 7.128, 17.71], ["Si", 8.887, 3.435, 18.763], ["Si", 11.579, 9.913, 18.899], ["Si", 4.561, 4.733, 19.605], ["Si", 10.196, 7.566, 16.682], ["Si", 2.977, 3.324, 16.954], ["Si", 7.354, 9.917, 16.79], ["Si", 4.675, 9.76, 15.578], ["Si", 8.693, 4.501, 15.479], ["Si", 10.389, 2.08, 15.486], ["Si", 6.619, 7.33, 15.466], ["Si", 12.273, 7.554, 14.893], ["Si", 5.71, 2.569, 15.002], ["Si", 7.487, 0.052, 15.113], ["Si", 3.726, 4.912, 14.985], ["Rh", 4.189, 7.303, 14.882], ["Rh", 8.118, 2.332, 14.741], ["Rh", 12.826, 9.913, 14.855], ["Rh", 6.13, 5.005, 14.894], ["Rh", 10.248, 6.275, 14.746], ["Rh", 3.689, 1.002, 14.774], ["Rh", 8.537, 8.733, 14.856], ["Rh", 1.92, 3.342, 14.765], ["Rh", 2.398, 5.923, 13.169], ["Rh", 6.183, 0.943, 13.164], ["Rh", 10.948, 8.606, 13.149], ["Rh", 4.335, 3.436, 13.156], ["Rh", 8.492, 4.793, 13.13], ["Rh", 4.827, 9.709, 13.144], ["Rh", 6.656, 7.307, 13.124], ["Rh", 10.484, 2.077, 13.097], ["Si", 10.904, 4.469, 13.005], ["Si", 7.24, 9.658, 12.964], ["Si", 9.042, 7.138, 12.912], ["Si", 2.418, 1.938, 12.907], ["Si", 8.06, 2.366, 12.402], ["Si", 4.269, 7.394, 12.453], ["Si", 6.156, 4.889, 12.446], ["Si", 12.863, 9.928, 12.439], ["Si", 0.6, 1.478, 18.819], ["Si", 11.352, 5.128, 18.833], ["Si", 6.553, 1.758, 18.701], ["Si", 5.493, 9.037, 19.558], ["Rh", 1.931, 5.658, 16.568], ["Rh", 7.114, 3.552, 17.171], ["Rh", 9.39, 5.381, 17.509], ["Rh", 2.356, 0.948, 17.345], ["Rh", 4.921, 2.044, 17.099], ["Si", 8.148, 7.597, 19.68], ["Rh", 11.602, 7.509, 18.515], ["Rh", 8.914, 1.533, 17.447], ["Si", 6.857, 5.796, 17.392], ["Rh", 5.346, 8.204, 17.345]]}, "run_times": ["r²SCAN relaxation of a bulk crystal, in our DFT code (8 atoms): 28 s on 16 vCPUs (AMD EPYC).", "r²SCAN relaxation of a bulk crystal, in our DFT code (2 atoms): 5 s on 8 vCPUs (AMD EPYC).", "r²SCAN relaxation of the bulk crystals on their common plane lattice, in our DFT code (8 atoms): 402 s on 16 vCPUs (Intel Xeon).", "search for the stack's forms with the learned potentials PET-MAD-XS and PET-MAD, 8 runs (286 to 310 atoms): 1,993 to 5,191 s each on 16 vCPUs (AMD EPYC, Intel Xeon).", "r²SCAN relaxation of the stack, in our DFT code, 41 runs (282 to 310 atoms): 42 to 133 s each on one H100.", "r²SCAN single point of a strained bulk crystal, in our DFT code (8 atoms): 834 s on 16 vCPUs (Intel Xeon).", "search at one count of a lead's atoms with the learned potentials PET-MAD-XS and PET-MAD, 6 runs (290 to 310 atoms): 1,925 to 3,348 s each on 16 vCPUs (AMD EPYC, Intel Xeon).", "r²SCAN single point, in our DFT code, 8 runs (96 to 310 atoms): 66 to 200 s each on one H100.", "r²SCAN relaxation of one of the parted halves, in our DFT code, 4 runs (96 to 204 atoms): 14 to 39 s each on one H100.", "r²SCAN single point, in our DFT code, in which at least one calculation stopped for want of memory, 2 runs: 654 to 824 s each on 16 vCPUs (AMD EPYC, Intel Xeon 6975P-C).", "PBEsol relaxation of a bulk crystal, in our DFT code (8 atoms): 62 s on 16 vCPUs (Intel Xeon).", "PBEsol single point, in our DFT code, in which at least one calculation stopped for want of memory, 2 runs: 147 to 354 s each on 16 vCPUs (AMD EPYC, Intel Xeon 6975P-C).", "PBEsol single point, in our DFT code, 6 runs (96 to 310 atoms): 30 to 96 s each on one H100.", "RPBE relaxation of a bulk crystal, in our DFT code (8 atoms): 24 s on 16 vCPUs (AMD EPYC).", "RPBE single point, in our DFT code, in which at least one calculation stopped for want of memory, 2 runs: 285 to 467 s each on 16 vCPUs (AMD EPYC, Intel Xeon 6975P-C).", "RPBE single point, in our DFT code, 6 runs (96 to 310 atoms): 28 to 102 s each on one H100.", "PBEsol single point of a strained bulk crystal, in our DFT code (8 atoms): 182 s on 16 vCPUs (Intel Xeon).", "RPBE single point of a strained bulk crystal, in our DFT code (8 atoms): 226 s on 16 vCPUs (Intel Xeon).", "r²SCAN transmission in our DFT code, 3 runs (430 to 454 atoms): 270 to 310 s each on one H100.", "PBEsol transmission in our DFT code, 3 runs (430 to 454 atoms): 228 to 1,091 s each on one H100.", "LAK transmission in our DFT code, 2 runs (430 to 454 atoms): 307 to 338 s each on one H100."]}